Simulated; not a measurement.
{"formula": "Fe(TeO3)F", "space_group": "P2_1/c", "property": "surface energy and band edges", "of": {"face": "(0 0 1)", "termination": "O, with Te at 1.59 Å beneath it as cut"}, "method": {"name": "r²SCAN+U (U = 2.5 eV on Fe) on a slab, with HSE06 for the band edges that are marked so", "program": "dft", "known_error": "Magnets with a gap are untested, and on ten faces of other crystals ionisation energies were on average 0.8 eV too low in r²SCAN and 0.4 eV off in HSE06, and up to 1.7 and 1.1 too low. No slab in those tests had a U."}, "notes": ["The slab was started in the crystal's magnetic order, and no other was tried at the face.", "The band edges are the crystal's own, and leave out the face's states in the gap.", "The moments are sizes, for each element's outermost atoms, however deep those lie. Each is within a sphere whose radius is about 0.4 of its atom's shortest bond, so a change in that bond at the face changes the value by that alone.", "The cut isn't flat, but goes round some atoms.", "The cut breaks 7.7 Fe–O (1.95 Å) bonds per nm², for the two new faces together.", "With a U, the d or f electrons at a face may have several states, and no other was sought.", "The slab is bare and stoichiometric. A learned potential (PET-OMat) chose its cut and starting positions, from which r²SCAN+U relaxed it, with its middle held. A reconstruction may have been missed.", "The values leave out spin–orbit coupling.", "The remaining notes are on the crystal's structure and ground state.", "In our tests on oxides, the gap in r²SCAN with a U missed measured ones by 0.5 eV on average, and was about as often too wide as too narrow.", "r²SCAN+U can choose the wrong magnetic order, or give one to a crystal that really has none."], "caution": "Some of these results are doubtful; see the notes after them.", "values": {"surface_energy_J_per_m2": 0.64, "ionisation_energy_eV": 5.87, "electron_affinity_eV": 3.2, "ionisation_energy_hse06_eV": 6.43, "electron_affinity_hse06_eV": 2.8, "gap_at_face_eV": 2.55, "empty_surface_states_below_conduction_bottom_eV": 0.12, "tensile_surface_stress_averaged_over_directions_N_per_m": -0.4, "outer_atoms_move_out_from_slab_middle_A": {"O": -1.19}, "moment_within_spheres_of_topmost_atoms_μB": {"Fe": 3.96}, "their_moment_within_spheres_in_the_crystal_μB": {"Fe": 3.99}}, "structure": {"cell": {"a": 5.114, "b": 5.103, "c": 12.835, "beta": 105.42}, "sites": [["Fe", "4e", 0.1102, 0.2458, 0.072], ["Te", "4e", 0.3219, 0.1921, 0.832], ["O", "4e", 0.0762, 0.0787, 0.7031], ["O", "4e", 0.1221, 0.0651, 0.929], ["O", "4e", 0.4565, 0.11, 0.1569], ["F", "4e", 0.2372, 0.5627, 0.0099]], "relaxed_in": "r²SCAN+U (U = 2.5 eV on Fe)", "starting_structure": "a measured one from the Crystallography Open Database", "slab": {"atoms": 48, "thickness_A": 24.7, "surface_cell": {"a": 5.11, "b": 5.1, "gamma": 90.0}}}, "ground_state": {"method": "r²SCAN+U", "program": "dft", "energy_above_hull_meV_per_atom": 0, "magnetic_order": "antiferromagnetic"}, "notes_on_the_results": {"notes": ["Relaxing forms new Fe–O bonds of 2.02 Å in place of severed ones.", "It moves O atoms by up to 2.4 Å, so the values are of a face that has rearranged, and may no longer end as it was cut.", "Another cut of this face gives 0.69 J/m²."]}, "run_times": {"this_property": ["The learned potential PET-OMat, first guess at the structure, which DFT may not use (24 atoms): 11 s on 4 vCPUs (Intel Xeon).", "The learned potential PET-OMat, screening and relaxations of candidate slabs, 5 runs: from 52 s (at most 96 atoms, 1 face) to 9.4 min (at most 96 atoms, 12 faces) on 16 vCPUs (AMD EPYC), summing to 20 min.", "r²SCAN+U relaxation in a fixed cell, 10 runs (spin-polarised, cell with vacuum): from 49 s (24 atoms, 16 k-points, 6 steps) to 7.0 min (120 atoms, 8 k-points, 5 steps) on 16 vCPUs (Intel Xeon), summing to 38 min.", "r²SCAN+U single point, 17 runs (spin-polarised): from 18 s (24 atoms, 9 k-points, cell with vacuum) to 5.1 min (120 atoms, 8 k-points, cell with vacuum) on 16 vCPUs, summing to 24 min.", "r²SCAN+U single point (24 atoms, 32 k-points, spin-polarised): 73 s on 4 vCPUs (Intel Xeon).", "r²SCAN+U single point with band energies, 5 runs (spin-polarised, cell with vacuum): from 2.9 min (48 atoms, 16 k-points, bands at 38 k-points) to 17 min (120 atoms, 8 k-points, bands at 22 k-points) on 16 vCPUs (Intel Xeon), summing to 45 min.", "r²SCAN+U single point with band energies (24 atoms, 24 k-points, bands at 1 k-point, spin-polarised): 49 s on 4 vCPUs (Intel Xeon).", "HSE06 single point with band energies (24 atoms, 24 k-points, bands at 2 k-points, spin-polarised): 88 s on 16 vCPUs (AMD EPYC).", "HSE06 single point, 5 runs (spin-polarised, cell with vacuum): from 83 s (24 atoms, 9 k-points) to 6.7 min (72 atoms, 3 k-points) on 16 vCPUs (Intel Xeon), summing to 18 min.", "Together these used 39 vCPU-hours.", "These runs were for 5 cuts of its faces together."]}}